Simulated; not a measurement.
{"formula": "CsSn2Br5", "space_group": "I4/mcm", "property": "orbital make-up of the electronic states", "method": {"name": "r²SCAN+rVV10, with Löwdin's projections of the states", "program": "our DFT code", "known_error": "In our tests on 61 crystals, our DFT code and VASP agreed within 0.05 eV on a centre and 1 point on a share nine times in ten, but another choice of orbitals often changes a share by 10 to 60% of itself, and typically moves a centre by 0.1 eV, or by 0.3 for an early metal's d and 0.7 for a metal's p."}, "notes": ["Our DFT code projects the states on free atoms' orbitals, made orthogonal by Löwdin's method, and our own script averages over energy, so counts and shares are approximate.", "A shell's centre is the mean energy of the middle 80% of its filled states, over all its element's atoms, and its marks are the means around their 10% and 90% points. Its count includes its share of the bonds, so a formally empty shell has one too.", "Energies are from the valence-band top, and states are counted down to −17 eV. A shell may have gaps between its marks, so its centre is a mean and needn't be a level. Weight in a distant band can pull a mark far out, and the centre too.", "The shares of the highest filled and the lowest empty state are means over any states that are degenerate with them. Those within 0.3 eV can differ, since a flatter band nearby can outweigh that state.", "The rest of the states lies in shells that aren't named, such as most elements' outer s, or in no orbital, as between the atoms. Most metals' empty p shells aren't projected on, so their neighbours' counts and shares take in part of that weight.", "The empty d shell of Cs isn't projected on, so the other atoms' shares take in part of that weight.", "These states are calculated without spin–orbit coupling, which would split Br 4p, Cs 5p and Sn 5p.", "The remaining notes are on the crystal's structure and ground state.", "The gap of a halide in r²SCAN+rVV10 is typically 25 to 35% too narrow, by our tests."], "structure": {"cell": {"a": 8.443, "c": 15.165}, "sites": [["Cs", "4a", 0, 0, 0.25], ["Sn", "8h", 0.1818, 0.6818, 0], ["Br", "4c", 0, 0, 0], ["Br", "16l", 0.1582, 0.6582, 0.3698]], "relaxed_in": "r²SCAN+rVV10", "starting_structure": "a measured one from the Crystallography Open Database"}, "values": {"filled_shells": {"Cs 5p": {"electrons_per_atom": 6.0, "centre_eV": -6.84, "lower_mark_eV": -6.9, "upper_mark_eV": -6.5}, "Sn 5s": {"electrons_per_atom": 1.9, "centre_eV": -4.71, "lower_mark_eV": -6.9, "upper_mark_eV": -0.3}, "Sn 5p": {"electrons_per_atom": 1.5, "centre_eV": null, "lower_mark_eV": null, "upper_mark_eV": -1.0}, "Br 4p": {"electrons_per_atom": 5.4, "centre_eV": -1.78, "lower_mark_eV": -3.8, "upper_mark_eV": -0.7}}, "shares_within_0.3_eV_of_the_valence_band_top_percent": {"Br 4p": 67, "Sn 5s": 24, "Sn 5p": 7, "the rest": 1}, "shares_within_0.3_eV_of_the_conduction_band_bottom_percent": {"Sn 5p": 92, "Br 4p": 4, "the rest": 4}, "shares_of_the_highest_filled_state_percent": {"Br 4p": 68, "Sn 5s": 25, "Sn 5p": 6, "the rest": 1}, "shares_of_the_lowest_empty_state_percent": {"Sn 5p": 97, "the rest": 3}}, "ground_state": {"method": "r²SCAN+rVV10", "program": "our DFT code", "energy_above_hull_meV_per_atom": 0, "magnetic_order": "none"}, "notes_on_the_results": {"notes": ["Part of Sn 5p lies far down, among the s bands, which pull its lower mark down to −13.6 eV, and can pull its centre too, which comes out at −3.72 eV, so neither is given as a value.", "The highest energy at which Cs 5p holds most of the states is −6.77 eV, and the next band begins 0.35 eV above that."]}, "run_times": {"this_property": ["Our DFT code, r²SCAN+rVV10 single point with density of states (16 atoms, 4×4×4 k-mesh, 8×8×8 k-mesh for the density of states): 38 s on 16 vCPUs (AMD EPYC)."]}}